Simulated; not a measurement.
{"formula": "CaCO3", "space_group": "R-3c", "property": "cell", "units": {"volume": "Å³ per atom", "a": "Å", "c": "Å"}, "notes": ["The measured volume is a single paper's, mostly at room temperature, and other papers' can differ from it by 1 or 2%.", "A calculated cell leaves out zero-point and thermal expansion, unless its method names them.", "The starting structure is a measured one from the Crystallography Open Database, with 10 atoms in the primitive cell.", "A method without structure_from relaxed the crystal itself. Its time sums all of its runs on this crystal, with any search of magnetic orders. A method with structure_from starts from that ground state, whose runs its time leaves out, and so does one with relaxed_again_from, which then relaxes the crystal by its own method. Runs on elements and free atoms, which many crystals share, are mostly left out too. Machines differ, so like runs' times can differ severalfold. K-points are counted before symmetry."], "calculated": {"the local density approximation": [{"method": "LDA", "program": "our DFT code", "values": {"volume": 11.6, "a": 4.947, "c": 16.427}, "vCPU_hours": 0.021, "longest_run": "Our DFT code, LDA single point (10 atoms, 108 k-points, spin-polarised): 4 s on 4 vCPUs (AMD EPYC)"}], "GGAs": [{"method": "AM05", "program": "VASP 6.6.1", "values": {"volume": 12.34, "a": 5.004, "c": 17.07}}, {"method": "BLYP", "program": "our DFT code", "values": {"volume": 12.96, "a": 5.076, "c": 17.415}, "vCPU_hours": 0.021, "longest_run": "Our DFT code, BLYP relaxation (10 atoms, 108 k-points, 7 steps): 7 s on 4 vCPUs (AMD EPYC)"}, {"method": "PBE", "program": "our DFT code", "values": {"volume": 12.67, "a": 5.043, "c": 17.259}, "vCPU_hours": 0.021, "longest_run": "Our DFT code, PBE single point (10 atoms, 108 k-points, spin-polarised): 5 s on 4 vCPUs (AMD EPYC)"}, {"method": "PBEsol", "program": "our DFT code", "values": {"volume": 12.15, "a": 4.994, "c": 16.881}, "vCPU_hours": 0.018, "longest_run": "Our DFT code, PBEsol single point (10 atoms, 108 k-points, spin-polarised): 4 s on 4 vCPUs (AMD EPYC)"}, {"method": "revPBE", "program": "our DFT code", "values": {"volume": 13.13, "a": 5.084, "c": 17.603}, "vCPU_hours": 0.019, "longest_run": "Our DFT code, revPBE relaxation (10 atoms, 108 k-points, 5 steps): 5 s on 4 vCPUs (AMD EPYC)"}, {"method": "RPBE", "program": "our DFT code", "values": {"volume": 13.28, "a": 5.097, "c": 17.704}, "vCPU_hours": 0.022, "longest_run": "Our DFT code, RPBE relaxation (10 atoms, 108 k-points, 7 steps): 7 s on 4 vCPUs (AMD EPYC)"}, {"method": "PBEsol, at 300 K with vibrations, on the crystal relaxed again in that", "program": "Our DFT code; the learned potential PET-OMAD; the learned potential PET-MAD; the learned potential PET-OMat", "relaxed_again_from": "r²SCAN", "calculation": "quasi-harmonic phonons", "notes": ["Learned potentials only chose its wavevectors and screened its stability."], "values": {"volume": 12.29}, "details": {"volume": "and 12.15 without them"}, "vCPU_hours": 4.1, "longest_run": "Our DFT code, PBEsol single point (40 atoms, 24 k-points): 23 s on 4 vCPUs (AMD EPYC)"}], "GGAs with dispersion forces": [{"method": "BEEF-vdW", "program": "VASP 6.6.1", "values": {"volume": 12.87, "a": 5.062, "c": 17.405}}, {"method": "optB86b-vdW", "program": "VASP 6.6.1", "values": {"volume": 12.24, "a": 5.014, "c": 16.866}}, {"method": "optB88-vdW", "program": "VASP 6.6.1", "values": {"volume": 12.27, "a": 5.021, "c": 16.867}}, {"method": "PBE+D3", "program": "our DFT code", "values": {"volume": 12.36, "a": 5.023, "c": 16.965}, "vCPU_hours": 0.02, "longest_run": "Our DFT code, PBE+D3 relaxation (10 atoms, 108 k-points, 6 steps): 6 s on 4 vCPUs (AMD EPYC)"}, {"method": "rev-vdW-DF2", "program": "VASP 6.6.1", "values": {"volume": 12.27, "a": 5.017, "c": 16.894}}, {"method": "revPBE+D3", "program": "our DFT code", "values": {"volume": 12.47, "a": 5.042, "c": 16.992}, "vCPU_hours": 0.023, "longest_run": "Our DFT code, revPBE+D3 single point (10 atoms, 108 k-points, spin-polarised): 6 s on 4 vCPUs (AMD EPYC)"}, {"method": "rVV10", "program": "VASP 6.6.1", "values": {"volume": 12.37, "a": 5.036, "c": 16.894}}, {"method": "vdW-DF-cx", "program": "VASP 6.6.1", "values": {"volume": 12.23, "a": 5.008, "c": 16.889}}, {"method": "vdW-DF2", "program": "VASP 6.6.1", "values": {"volume": 12.82, "a": 5.083, "c": 17.189}}, {"method": "vdW-DF3-opt2", "program": "VASP 6.6.1", "values": {"volume": 12.18, "a": 5.009, "c": 16.815}}], "meta-GGAs": [{"method": "LAK", "program": "VASP 6.6.1", "values": {"volume": 12.3, "a": 5.01, "c": 16.973}}, {"method": "MS2", "program": "VASP 6.6.1", "values": {"volume": 12.33, "a": 5.004, "c": 17.061}}, {"method": "revTPSS", "program": "VASP 6.6.1", "values": {"volume": 12.48, "a": 5.022, "c": 17.144}}, {"method": "r²SCAN", "program": "our DFT code", "values": {"volume": 12.26, "a": 5.003, "c": 16.97}, "vCPU_hours": 0.031, "longest_run": "Our DFT code, r²SCAN single point (10 atoms, 108 k-points, spin-polarised): 8 s on 4 vCPUs (AMD EPYC)"}, {"method": "r²SCAN", "program": "VASP 6.6.1", "values": {"volume": 12.23, "a": 4.997, "c": 16.972}}, {"method": "r²SCAN+D3", "program": "our DFT code", "values": {"volume": 12.13, "a": 4.994, "c": 16.849}, "vCPU_hours": 0.033, "longest_run": "Our DFT code, r²SCAN+D3 single point (10 atoms, 108 k-points, spin-polarised): 10 s on 4 vCPUs (AMD EPYC)"}, {"method": "r²SCAN+D4", "program": "our DFT code", "values": {"volume": 12.15, "a": 4.994, "c": 16.882}, "vCPU_hours": 0.033, "longest_run": "Our DFT code, r²SCAN+D4 relaxation (10 atoms, 108 k-points, 4 steps): 9 s on 4 vCPUs (AMD EPYC)"}, {"method": "r²SCAN+rVV10", "program": "our DFT code", "values": {"volume": 12.1, "a": 4.994, "c": 16.804}, "vCPU_hours": 0.073, "longest_run": "Our DFT code, r²SCAN+rVV10 single point (10 atoms, 108 k-points, spin-polarised): 21 s on 4 vCPUs (AMD EPYC)"}, {"method": "SCAN", "program": "VASP 6.6.1", "values": {"volume": 12.14, "a": 4.99, "c": 16.893}}, {"method": "r²SCAN, at 300 K with vibrations", "program": "Our DFT code; the learned potential PET-OMAD; the learned potential PET-MAD; the learned potential PET-OMat", "structure_from": "r²SCAN", "calculation": "quasi-harmonic phonons", "notes": ["Learned potentials only chose its wavevectors and screened its stability."], "values": {"volume": 12.39}, "details": {"volume": "and 12.26 without them"}, "vCPU_hours": 15, "longest_run": "Our DFT code, r²SCAN single point (40 atoms, 24 k-points): 52 s on 16 vCPUs (AMD EPYC)"}], "hybrid functionals": [{"method": "B3LYP", "program": "our DFT code", "values": {"volume": 12.62, "a": 5.033, "c": 17.256}, "vCPU_hours": 0.17, "longest_run": "Our DFT code, B3LYP relaxation (10 atoms, 25 k-points, 4 steps): 18 s on 16 vCPUs (AMD EPYC)"}, {"method": "HSE06", "program": "our DFT code", "values": {"volume": 12.4, "a": 5.003, "c": 17.159}, "vCPU_hours": 0.41, "longest_run": "Our DFT code, HSE06 relaxation (10 atoms, 25 k-points, 4 steps): 59 s on 16 vCPUs (Intel Xeon)"}, {"method": "HSE06+D3", "program": "our DFT code", "values": {"volume": 12.08, "a": 4.981, "c": 16.863}, "vCPU_hours": 0.37, "longest_run": "Our DFT code, HSE06+D3 relaxation (10 atoms, 25 k-points, 4 steps): 48 s on 16 vCPUs (AMD EPYC)"}, {"method": "HSEsol", "program": "our DFT code", "values": {"volume": 12.02, "a": 4.968, "c": 16.873}, "vCPU_hours": 0.17, "longest_run": "Our DFT code, HSEsol relaxation (10 atoms, 25 k-points, 4 steps): 19 s on 16 vCPUs (AMD EPYC)"}, {"method": "PBE0", "program": "our DFT code", "values": {"volume": 12.38, "a": 5.002, "c": 17.146}, "vCPU_hours": 0.2, "longest_run": "Our DFT code, PBE0 relaxation (10 atoms, 25 k-points, 4 steps): 25 s on 16 vCPUs (AMD EPYC)"}, {"method": "r²SCAN0", "program": "our DFT code", "values": {"volume": 12.14, "a": 4.98, "c": 16.955}, "vCPU_hours": 0.26, "longest_run": "Our DFT code, r²SCAN0 relaxation (10 atoms, 25 k-points, 4 steps): 38 s on 16 vCPUs (AMD EPYC)"}, {"method": "r²SCANh", "program": "our DFT code", "values": {"volume": 12.21, "a": 4.993, "c": 16.964}, "vCPU_hours": 0.22, "longest_run": "Our DFT code, r²SCANh single point with band energies (10 atoms, 50 k-points, bands at 4 k-points): 25 s on 16 vCPUs (AMD EPYC)"}], "quantum Monte Carlo and coupled clusters": [{"method": "AFQMC", "program": "Our DFT code; VASP 6.6.1", "structure_from": "r²SCAN", "calculation": "AFQMC on the volume", "qualified_as": {"volume": "in a supercell of 10 atoms, carried to the infinite crystal by the RPA"}, "uncertainty_of_the_calculation": {"volume": 0.14}, "notes": ["Our DFT code calculated the energy by auxiliary-field quantum Monte Carlo (AFQMC) at 11.09, 12.26 and 13.55 Å³ per atom, in a supercell of 10 atoms at one k-point, with a basis made from PBEsol's orbitals. VASP carried it to the infinite crystal by the random-phase approximation (RPA) on Hartree–Fock orbitals. The cell's shape changes as it does under a slight pressure in r²SCAN. At each volume, r²SCAN relaxed the atoms."], "values": {"volume": 12.25}}]}, "without_a_value": [{"methods": ["OFR2 in VASP"], "why": "Our set-up doesn't run it."}]}